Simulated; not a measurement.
{"formula": "Ta3SeIBr6", "space_group": "P3m1", "property": "relaxed structure and formation energy", "method": {"name": "r²SCAN+rVV10", "program": "dft", "known_error": "On layered crystals in our tests, it missed measured formation enthalpies by 0.08 eV per atom and volumes by 1.9% on average. Its competing phases and elements may have used any of our builds. Put on one zero, their energies agreed within 0.13 meV per atom in nine of ten, but about one magnetic run in fifty ended in another state."}, "notes": ["A learned potential took the relaxation's first steps, and DFT finished it. No distortion of lower symmetry was looked for, except any that an order of spins or orbitals brings, so the crystal may be unstable against one.", "The values with spin–orbit coupling rest on a further run, with no atom moved. All the others leave it out.", "The hull is built from a list of measured and predicted phases of these elements, in the same method. Most of those were relaxed by a learned potential and then loosely by DFT, which in a few left the potential's cell as it was.", "In our tests the cohesive energies of 22 transition metals missed by 0.4 eV per atom on average, and a compound carries its elements' errors in proportion.", "A label such as Br1 counts that element's sites, in the structure's order.", "The formation energy is relative to bcc Ta, trigonal Se, solid I₂ and solid Br₂.", "Our list of phases has no other structure of this formula, so none was compared."], "caution": "Some of these results are doubtful; see the notes after them.", "structure": {"cell": {"a": 7.191, "c": 6.487}, "sites": [["Ta", "3d", 0.133, 0.867, 0], ["Se", "1a", 0, 0, 0.294], ["I", "1b", "1/3", "2/3", 0.753], ["Br", "3d", 0.501, 0.499, 0.2149], ["Br", "3d", 0.8322, 0.1678, 0.7409]], "relaxed_in": "r²SCAN+rVV10", "before_relaxation": {"source": "a calculated one, made by putting other elements into a structure from the Materials Project or the Crystallography Open Database and relaxing it with the learned potential PET-OMat", "space_group": "P3m1", "cell": {"a": 7.294, "c": 6.929}, "sites": [["Ta", "3d", 0.1332, 0.8668, 0], ["Se", "1a", 0, 0, 0.2756], ["I", "1b", "1/3", "2/3", 0.7712], ["Br", "3d", 0.4996, 0.5004, 0.1992], ["Br", "3d", 0.8348, 0.1652, 0.7546]]}}, "values": {"formation_energy_eV_per_atom": -0.99, "energy_above_hull_meV_per_atom": 2, "cohesive_energy_eV_per_atom": 4.45, "band_gap_eV": 0.95, "gap_is_direct": true, "least_direct_gap_eV": 0.95, "density_g_per_cm3": 7.02, "volume_Å3_per_atom": 26.41, "magnetic_order": "none", "formation_energy_with_spin_orbit_eV_per_atom": -0.982, "band_gap_with_spin_orbit_eV": 0.95, "least_direct_gap_with_spin_orbit_eV": 0.95, "dimensions_of_bonding": 2, "is_polar": true, "nearest_neighbours_Å": {"Ta–Se": 2.53, "Ta–Br": 2.55, "Ta–I": 2.97}, "neighbours": {"Ta": "1 Se at 2.53 Å, 4 Br (2 at 2.55 and 2 at 2.71 Å), 2 Ta at 2.87 Å and 1 I at 2.97 Å [TaSeBr₄I octahedron, angles 80 to 110°]", "Se": "3 Ta at 2.53 Å", "I": "3 Ta at 2.97 Å", "Br1": "2 Ta at 2.71 Å (106° apart)", "Br2": "2 Ta at 2.55 Å (69° apart)"}, "lowest_mixture_of_other_formulas": [{"formula": "Ta3SeBr7", "space_group": "Cm", "share_of_atoms": 0.75, "formation_energy_eV_per_atom": -1.052, "structure_is_by_analogy": true}, {"formula": "Ta3SeI4Br3", "space_group": "P3m1", "share_of_atoms": 0.25, "formation_energy_eV_per_atom": -0.813, "structure_is_from": "our own calculations"}], "energy_above_that_mixture_meV_per_atom": 2}, "notes_on_the_results": {"notes": ["Through its 1 Se, 1 I and 4 Br, Ta shares edges with 4 Ta.", "The strongest bonds, judged by their lengths, form layers, and the shortest contact between those is Se–Br at 3.57 Å.", "No lower state came from starting with parallel or opposed spins.", "The band gap is direct, at M.", "At its size, the gap in r²SCAN+rVV10 is typically 20 to 40% too narrow, by our tests, and can be under half the real one."]}, "run_times": {"relaxation_and_ground_state": ["The learned potential PET-MAD, first guess at the structure, which DFT may not use (11 atoms): 12 s on 4 vCPUs (AMD EPYC).", "r²SCAN+rVV10 single point, 5 runs (11 atoms): from 9 s (48 k-points, light settings) to 35 s (48 k-points, spin-polarised) on 4 vCPUs (Intel Xeon), summing to 1.8 min.", "r²SCAN+rVV10 relaxation, 2 runs (11 atoms): 10 s (162 k-points, 2 steps) and 18 s (80 k-points, 9 steps) on 16 vCPUs (Intel Xeon).", "r²SCAN+rVV10 single point with band energies (11 atoms, 5×5×5 k-mesh, bands at 75 k-points): 15 s on 16 vCPUs (Intel Xeon).", "r²SCAN+rVV10 single point with band energies (11 atoms, 5×5×5 k-mesh, bands at 18 k-points): 21 s on 4 vCPUs (Intel Xeon).", "r²SCAN+rVV10+SOC single point with band energies (11 atoms, 48 k-points, bands at 8 k-points): 17 s on 16 vCPUs (Intel Xeon).", "Together these used 25 vCPU-minutes."]}}